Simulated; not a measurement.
{"formula": "Ba8IrPt2Ag", "space_group": "P2/m", "property": "Bader charges", "method": {"name": "r²SCAN, with Bader's analysis of the density", "program": "our DFT code", "known_error": "In our tests on over 100 crystals, our DFT code's and VASP's mean charges of an element differed by 0.01 e in the median, and by about 0.3 e at most, in perchlorates, where our DFT code's match a calculation with all the electrons."}, "notes": ["Sites are numbered by element in the order of the structure's list, and are given only where an element's atoms differ by 0.05 e or more.", "A Bader charge is not an oxidation state: in a salt it's usually smaller, and in an alloy it also counts how the atoms share the space.", "Our own script averages the atoms' charges, and gives any maximum of the density on a bond between two like atoms of a non-metal or metalloid to those atoms.", "Electrons between the atoms, as in an electride, count as an atom's unless the density has a maximum there.", "The values leave out spin–orbit coupling."], "structure": {"cell": {"a": 7.548, "b": 9.355, "c": 7.597, "beta": 90.51}, "sites": [["Ba", "2m", 0.2801, 0, 0.6985], ["Ba", "2n", 0.3022, 0.5, 0.6759], ["Ba", "4o", 0.2138, 0.2309, 0.1921], ["Ir", "1a", 0, 0, 0], ["Pt", "2l", 0.5, 0.2455, 0.5], ["Ag", "1b", 0, 0.5, 0]], "relaxed_in": "r²SCAN", "starting_structure": "a calculated one from the Alexandria database"}, "values": {"mean_charges_e": {"Ba": 0.92, "Ir": -2.15, "Pt": -1.87, "Ag": -1.48}, "charges_of_unlike_sites_e": {"Ba1": 0.9, "Ba2": 0.95, "Ba3": 0.91}, "mean_basin_volumes_Å3": {"Ba": 42.0, "Ir": 49.0, "Pt": 48.8, "Ag": 53.6}}, "ground_state": {"method": "r²SCAN", "program": "our DFT code", "energy_above_hull_meV_per_atom": 21, "magnetic_order": "none"}, "run_times": {"this_property": ["Our DFT code, r²SCAN single point with Bader charges (12 atoms, 160 k-points): 22 s on 16 vCPUs (AMD EPYC)."]}}